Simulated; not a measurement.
{"formula": "Zr3Al5", "space_group": "I4/mmm", "property": "relaxed structure and formation energy", "method": {"name": "r²SCAN", "program": "dft", "known_error": "On alloys and other crystals with few anions or none in our tests, it missed measured formation enthalpies by 0.05 eV per atom and volumes by 1.5% on average. Its competing phases and elements may have used any of our builds. Put on one zero, their energies agreed within 0.13 meV per atom in nine of ten, but about one magnetic run in fifty ended in another state."}, "notes": ["A learned potential took the relaxation's first steps, and DFT finished it. No distortion of lower symmetry was looked for, except any that an order of spins or orbitals brings, so the crystal may be unstable against one.", "The hull is built from a list of measured and predicted phases of these elements, in the same method. Most of those were relaxed by a learned potential and then loosely by DFT, which in a few left the potential's cell as it was.", "In our tests the cohesive energies of 22 transition metals missed by 0.4 eV per atom on average, and a compound carries its elements' errors in proportion.", "The states at the Fermi level are averaged over about 0.1 eV.", "A label such as Zr1 counts that element's sites, in the structure's order.", "The formation energy is relative to ω-Zr (lower in r²SCAN than its usual form) and fcc Al."], "values": {"formation_energy_eV_per_atom": -0.502, "energy_above_hull_meV_per_atom": 89, "cohesive_energy_eV_per_atom": 4.88, "band_gap_eV": 0.0, "states_at_fermi_level_per_eV_per_atom": 0.42, "unenhanced_sommerfeld_coefficient_mJ_per_K2_per_mol_of_atoms": 1.0, "density_g_per_cm3": 4.65, "volume_Å3_per_atom": 18.23, "magnetic_order": "none", "dimensions_of_bonding": 3, "is_polar": false, "nearest_neighbours_Å": {"Zr–Al": 2.89}, "neighbours": {"Zr1": "12 Al (4 at 2.92 and 8 at 2.95 Å) [cuboctahedron]", "Zr2": "8 Al (4 at 2.89 and 4 at 3.10 Å) and 4 Zr at 2.94 Å [cuboctahedron]", "Al1": "4 Zr at 2.92 Å and 8 Al at 2.95 Å [cuboctahedron]", "Al2": "6 Zr (2 at 2.89, 2 at 2.95 and 2 at 3.10 Å) and 6 Al (4 at 2.92 and 2 at 2.95 Å) [cuboctahedron]"}, "lowest_mixture_of_other_formulas": [{"formula": "ZrAl2", "space_group": "P6_3/mmc", "share_of_atoms": 0.675, "formation_energy_eV_per_atom": -0.607, "structure_is_from": "the Materials Project"}, {"formula": "Zr6Al7", "space_group": "R-3m", "share_of_atoms": 0.325, "formation_energy_eV_per_atom": -0.558, "structure_is_by_analogy": true}], "energy_above_that_mixture_meV_per_atom": 89}, "structure": {"cell": {"a": 4.132, "c": 17.085}, "sites": [["Zr", "2a", 0, 0, 0], ["Zr", "4e", 0, 0, 0.2412], ["Al", "2b", 0, 0, 0.5], ["Al", "8g", 0, 0.5, 0.1233]], "relaxed_in": "r²SCAN", "before_relaxation": {"source": "a calculated one from the Alexandria database", "space_group": "I4/mmm", "cell": {"a": 4.15, "c": 17.116}, "sites": [["Zr", "2a", 0, 0, 0], ["Zr", "4e", 0, 0, 0.2413], ["Al", "2b", 0, 0, 0.5], ["Al", "8g", 0, 0.5, 0.1237]]}}, "notes_on_the_results": {"notes": ["Another structure of this formula, one built by analogy with a form of Zr₃Ga₅, in space group Cmcm, lies 58 meV per atom below the crystal. That structure has a formation energy of −0.560 eV per atom and 18.3 Å³ per atom, and is listed with 16 atoms in its primitive cell. On its own mesh of k-points, that structure's gap is zero in r²SCAN.", "No lower state came from starting with parallel or opposed spins."]}, "run_times": {"relaxation_and_ground_state": ["The learned potential PET-MAD, first guess at the structure, which DFT may not use (8 atoms): 13 s on 4 vCPUs (AMD EPYC).", "r²SCAN single point, 10 runs: from 7 s (8 atoms, 243 k-points, light settings) to 29 s (16 atoms, 128 k-points, spin-polarised, light settings) on 4 vCPUs (Intel Xeon), summing to 2.0 min.", "r²SCAN single point, 2 runs (16 atoms, spin-polarised, light settings): 9 s (144 k-points) and 11 s (128 k-points) on 16 vCPUs.", "r²SCAN relaxation (8 atoms, 243 k-points, 6 steps): 14 s on 4 vCPUs (Intel Xeon).", "r²SCAN single point with band energies (8 atoms, 400 k-points, bands at 157 k-points): 22 s on 4 vCPUs (Intel Xeon).", "Together these used 17 vCPU-minutes."]}}